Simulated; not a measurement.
{"formula": "Sc2Cu4ZnGa3", "space_group": "P-4m2", "property": "relaxed structure and formation energy", "method": {"name": "r²SCAN", "program": "dft", "known_error": "On alloys and other crystals with few anions or none in our tests, it missed measured formation enthalpies by 0.05 eV per atom and volumes by 1.5% on average. Its competing phases and elements may have used any of our builds. Put on one zero, their energies agreed within 0.13 meV per atom in nine of ten, but about one magnetic run in fifty ended in another state."}, "notes": ["A learned potential took the relaxation's first steps, and DFT finished it. No distortion of lower symmetry was looked for, except any that an order of spins or orbitals brings, so the crystal may be unstable against one.", "The hull is built from a list of measured and predicted phases of these elements, in the same method. Most of those were relaxed by a learned potential and then loosely by DFT, which in a few left the potential's cell as it was.", "In our tests the cohesive energies of 22 transition metals missed by 0.4 eV per atom on average, and a compound carries its elements' errors in proportion.", "The states at the Fermi level are averaged over about 0.1 eV.", "A label such as Cu1 counts that element's sites, in the structure's order.", "The formation energy is relative to hcp Sc (ferromagnetic in r²SCAN, unlike the real metal; the moments lower that metal by about 40 meV per Sc atom), fcc Cu, hcp Zn and α-Ga.", "Our list of phases has no other structure of this formula, so none was compared."], "caution": "Some of these results are doubtful; see the notes after them.", "values": {"formation_energy_eV_per_atom": -0.326, "energy_above_hull_meV_per_atom": 81, "cohesive_energy_eV_per_atom": 3.69, "band_gap_eV": 0.0, "states_at_fermi_level_per_eV_per_atom": 0.57, "unenhanced_sommerfeld_coefficient_mJ_per_K2_per_mol_of_atoms": 1.36, "density_g_per_cm3": 6.61, "volume_Å3_per_atom": 15.55, "magnetic_order": "none", "dimensions_of_bonding": 3, "is_polar": false, "nearest_neighbours_Å": {"Cu–Ga": 2.32, "Cu–Zn": 2.44, "Sc–Cu": 2.93}, "neighbours": {"Sc": "8 Cu (4 at 2.93 and 4 at 3.29 Å), 6 Ga (4 at 2.96 and 2 at 3.25 Å) and 2 Zn at 3.25 Å", "Cu1 and Cu2": "4 Ga at 2.41 Å, 4 Cu at 2.71 Å and 4 Sc at 3.29 Å [distorted cuboctahedron]", "Cu3": "3 Ga (1 at 2.32 and 2 at 2.44 Å), 2 Zn at 2.44 Å and 4 Sc at 2.93 Å", "Zn": "4 Cu at 2.44 Å, 4 Ga at 2.71 Å and 4 Sc at 3.25 Å [distorted cuboctahedron]", "Ga1": "4 Cu at 2.44 Å, 4 Zn at 2.71 Å and 4 Sc at 3.25 Å [distorted cuboctahedron]", "Ga2": "5 Cu (1 at 2.32 and 4 at 2.41 Å) and 4 Sc at 2.96 Å"}, "shortest_distances_of_other_pairs_Å": {"Sc–Sc": 3.83, "Zn–Zn": 3.83, "Ga–Ga": 3.83}, "lowest_mixture_of_other_formulas": [{"formula": "Sc2CuGa3", "space_group": "P3m1", "share_of_atoms": 0.6, "formation_energy_eV_per_atom": -0.629, "structure_is_by_analogy": true}, {"formula": "Cu3Zn", "space_group": "Pm-3m", "share_of_atoms": 0.4, "formation_energy_eV_per_atom": -0.076, "structure_is_by_analogy": true}], "energy_above_that_mixture_meV_per_atom": 81}, "structure": {"cell": {"a": 3.829, "c": 10.604}, "sites": [["Sc", "2g", 0, 0.5, 0.2518], ["Cu", "1a", 0, 0, 0], ["Cu", "1b", 0.5, 0.5, 0], ["Cu", "2g", 0, 0.5, 0.6429], ["Zn", "1c", 0.5, 0.5, 0.5], ["Ga", "1d", 0, 0, 0.5], ["Ga", "2g", 0, 0.5, 0.8612]], "relaxed_in": "r²SCAN", "before_relaxation": {"source": "a calculated one from the Alexandria database", "space_group": "P-4m2", "cell": {"a": 3.84, "c": 10.877}, "sites": [["Sc", "2g", 0, 0.5, 0.2509], ["Cu", "1a", 0, 0, 0], ["Cu", "1b", 0.5, 0.5, 0], ["Cu", "2g", 0, 0.5, 0.6449], ["Zn", "1c", 0.5, 0.5, 0.5], ["Ga", "1d", 0, 0, 0.5], ["Ga", "2g", 0, 0.5, 0.8599]]}}, "notes_on_the_results": {"notes": ["In a separate calculation of its elastic constants at 0 K, a strain lowered the structure's energy, so it came out mechanically unstable. These values are for it undistorted.", "No lower state came from starting with parallel or opposed spins."]}, "run_times": {"relaxation_and_ground_state": ["The learned potential PET-MAD, first guess at the structure, which DFT may not use (10 atoms): 11 s on 4 vCPUs (AMD EPYC).", "r²SCAN single point, 11 runs: from 13 s (10 atoms, 196 k-points, light settings) to 67 s (20 atoms, 98 k-points, spin-polarised, light settings) on 4 vCPUs (Intel Xeon), summing to 5.8 min.", "r²SCAN single point, 2 runs (20 atoms, spin-polarised, light settings): 29 s (100 k-points) and 78 s (128 k-points) on 16 vCPUs.", "r²SCAN relaxation (10 atoms, 256 k-points, 6 steps): 42 s on 4 vCPUs (Intel Xeon).", "r²SCAN relaxation (10 atoms, 588 k-points, 5 steps): 21 s on 16 vCPUs (Intel Xeon).", "r²SCAN single point with band energies (10 atoms, 300 k-points, bands at 149 k-points): 21 s on 16 vCPUs (Intel Xeon).", "Together these used 67 vCPU-minutes."]}}